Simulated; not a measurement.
{"formula": "KCe2I6", "space_group": "P-31m", "property": "magnetic ground state among collinear orders", "method": {"name": "r²SCAN+U (U = 1 eV on Ce)", "program": "dft", "known_error": "On oxides and halides of Ce and uranium we have tested it on only two measured magnets, which are too few to give its error."}, "notes": ["The moments are spins alone, and a site's is that within a sphere whose radius is about 0.4 of its atom's shortest bond.", "The values with spin–orbit coupling rest on a further run, with no atom moved and the spins started along c. All the others leave it out. A small change in Ce's spin doesn't show that the coupling matters little.", "In our tests on UO₂, CeO₂ and CeF₃, the gap in r²SCAN+U was about 1 to 3 eV too narrow (against the measured gaps in Chen and Kaltsoyannis, J. Phys. Chem. C 126, 11426, 2022; Lukens et al., Chemical Science, 2023; and Itoh et al., Journal of Luminescence, 2009)."], "caution": "Some of these results are doubtful; see the notes after them.", "values": {"magnetic_order": "antiferromagnetic", "kind_of_order_is_decided_in_this_method": true, "net_moment_μB_per_formula_unit": 0.0, "site_moments_μB": {"Ce": [1.42, -1.42]}, "with_spin_orbit": {"sizes_of_spin_moments_μB": {"Ce": 1.4}}, "without_it_on_the_same_k_points": {"sizes_of_spin_moments_μB": {"Ce": 1.42}}, "list_of_orders": [{"order": "parallel spins", "energy_meV_per_magnetic_atom": 0}, {"order": "spins opposed in none of the Ce–Ce pairs at 4.74 Å, none at 4.83 Å and all at 7.61 Å", "energy_meV_per_magnetic_atom": 0.1}, {"order": "the ground state's order (spins opposed in 1/4 of the Ce–Ce pairs at 4.74 Å, half at 4.83 Å and all at 7.61 Å)", "energy_meV_per_magnetic_atom": 1.1}, {"order": "spins opposed in none of the Ce–Ce pairs at 4.74 Å, all at 4.83 Å and none at 7.61 Å", "energy_meV_per_magnetic_atom": 1.3}, {"order": "spins opposed in all of the Ce–Ce pairs at 4.74 Å, none at 4.83 Å and all at 7.61 Å", "energy_meV_per_magnetic_atom": 32}]}, "structure": {"cell": {"a": 8.246, "c": 7.63}, "sites": [["K", "1a", 0, 0, 0], ["Ce", "2d", "1/3", "2/3", 0.5], ["I", "6k", 0.3593, 0, 0.2566]], "relaxed_in": "r²SCAN+U (U = 1 eV on Ce)", "starting_structure": "a calculated one from the Alexandria database"}, "ground_state": {"method": "r²SCAN+U", "program": "dft", "energy_above_hull_meV_per_atom": 18}, "notes_on_the_results": {"notes": ["By their coarse meshes of k-points, the list's energies can be several meV off.", "Spins are opposed in 1/3 of the Ce–Ce pairs at 4.76 Å.", "This is the lowest state found from 14 collinear starts. The list's distances and energies, per Ce, are from rougher runs with fewer k-points, on the structure relaxed from parallel spins. With the two compared states relaxed and with the full k-points, this state lies 3.1 meV per Ce below parallel spins. The list leaves out further states, from +1.3 up.", "An order of the f orbitals strains the crystal by up to 0.5% and shifts atoms by up to 0.06 Å, which is averaged out in the structure that is given. Before that averaging, Ce has 6 I at 3.21 to 3.26 Å.", "The electrons with a U may settle in several states, and this is the lowest that a search found in this cell. The orbitals with a U have less symmetry than the starting structure, and the atoms were free to follow. The moment on Ce is the spin alone, without the orbital moment, which opposes the spin and is usually larger. A run that starts from free atoms' orbitals, with high parallel spins, ends instead in a metal. That lies 10 meV per atom above the lowest state that a search of the orbitals finds, with both on a starting guess that a learned potential had relaxed and DFT hadn't.", "The ground state's band edges weren't searched for again with spin–orbit coupling, so its gap with that may be too wide."]}}